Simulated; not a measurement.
{"formula": "SrRhCuSi2", "space_group": "I-4m2", "property": "Bader charges", "method": {"name": "r²SCAN, with Bader's analysis of the density", "program": "our DFT code", "known_error": "In our tests on over 100 crystals, our DFT code's and VASP's mean charges of an element differed by 0.01 e in the median, and by about 0.3 e at most, in perchlorates, where our DFT code's match a calculation with all the electrons."}, "notes": ["A Bader charge is not an oxidation state: in a salt it's usually smaller, and in an alloy it also counts how the atoms share the space.", "Our own script averages the atoms' charges, and gives any maximum of the density on a bond between two like atoms of a non-metal or metalloid to those atoms.", "Electrons between the atoms, as in an electride, count as an atom's unless the density has a maximum there."], "structure": {"cell": {"a": 4.165, "c": 10.149}, "sites": [["Sr", "2a", 0, 0, 0], ["Rh", "2c", 0, 0.5, 0.25], ["Cu", "2d", 0, 0.5, 0.75], ["Si", "4e", 0, 0, 0.3692]], "relaxed_in": "r²SCAN", "starting_structure": "a calculated one from the Alexandria database"}, "values": {"mean_charges_e": {"Sr": 1.37, "Rh": -1.04, "Cu": -0.2, "Si": -0.06}, "mean_basin_volumes_Å3": {"Sr": 17.0, "Rh": 20.9, "Cu": 14.6, "Si": 17.8}}, "ground_state": {"method": "r²SCAN", "program": "our DFT code", "energy_above_hull_meV_per_atom": 95, "magnetic_order": "none"}, "run_times": {"this_property": ["Our DFT code, r²SCAN single point with Bader charges (5 atoms, 972 k-points): 19 s on 4 vCPUs (AMD EPYC)."]}}